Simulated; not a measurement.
{"material": "amorphous Ti₅₀Si₂₄La₁₃Nb₁₃ oxide", "nominal_atomic_percent": {"La": 4.33, "Nb": 4.33, "O": 66.67, "Si": 8.0, "Ti": 16.67}, "how_its_cells_were_made": "The learned potential PET-MAD-S 1.6 cooled 6 melts of about 100 atoms (starting temperature 3100 to 3900 K) at 67 to 87 K/ps, with its pressure corrected to DFT's, to 45% of their starting temperature, and then to 300 K in a few ps. VASP, in r²SCAN+rVV10 without spin, then relaxed each glass's atoms and volume at 0 K. Springs kept the hot anions from pairing. So fast a quench leaves more disorder than a real glass has, and the composition may really crystallise or unmix.", "cell": "Number 2 of 6. One cell's values scatter about the glass's.", "atoms_in_the_cell": {"La": 5, "Nb": 5, "O": 68, "Si": 8, "Ti": 16}, "structure": {"method": "A learned potential's quench, last relaxed in r²SCAN+rVV10 by our DFT code.", "cubic_cell_side_angstrom": 10.868, "positions_angstrom": {"La": [[4.91, 10.35, 8.94], [3.94, 7.98, 3.05], [8.04, 1.35, 9.58], [3.58, 7.0, 7.0], [0.33, 6.13, 1.41]], "Nb": [[3.4, 10.86, 5.96], [8.73, 0.43, 3.85], [3.92, 7.21, 10.71], [7.08, 8.48, 1.93], [2.92, 2.47, 1.88]], "O": [[7.8, 9.66, 6.11], [0.99, 0.74, 8.34], [9.3, 4.69, 2.72], [9.6, 2.49, 0.43], [2.75, 3.64, 5.14], [1.86, 3.96, 1.41], [2.09, 3.01, 9.14], [7.29, 6.44, 9.2], [3.45, 1.27, 7.5], [3.09, 0.67, 9.89], [9.69, 10.66, 0.21], [2.27, 5.18, 7.59], [9.07, 7.49, 6.76], [10.86, 5.96, 4.43], [3.18, 9.66, 4.53], [7.4, 5.85, 4.93], [1.27, 1.21, 0.95], [5.04, 5.05, 6.07], [10.49, 8.17, 1.06], [6.97, 4.01, 1.76], [6.63, 0.81, 7.7], [8.91, 1.81, 2.74], [5.39, 7.38, 0.96], [10.77, 9.6, 6.98], [1.13, 5.37, 10.19], [6.27, 7.32, 6.8], [6.97, 0.85, 4.94], [0.36, 3.38, 3.8], [2.71, 6.9, 1.24], [3.83, 0.66, 1.5], [9.18, 0.01, 8.17], [5.21, 10.08, 6.4], [3.93, 5.45, 9.97], [2.19, 7.46, 9.05], [6.54, 3.6, 4.69], [4.25, 3.17, 3.13], [3.71, 9.19, 10.78], [0.49, 2.73, 6.52], [9.28, 5.34, 10.76], [1.21, 9.66, 10.08], [5.53, 9.68, 1.93], [5.16, 5.65, 3.21], [1.53, 0.52, 5.61], [9.37, 4.04, 5.48], [2.82, 9.48, 7.43], [9.93, 8.49, 9.33], [7.66, 6.7, 2.18], [7.4, 4.5, 7.32], [2.08, 9.6, 2.15], [7.63, 3.67, 10.0], [10.12, 4.85, 7.95], [10.58, 10.85, 2.96], [2.09, 1.4, 3.4], [6.31, 8.17, 3.93], [4.98, 7.8, 8.94], [9.28, 2.37, 7.71], [3.85, 2.96, 0.32], [3.15, 6.38, 4.68], [8.04, 8.74, 0.34], [7.25, 9.01, 8.61], [9.07, 8.0, 4.38], [9.74, 0.78, 5.37], [8.07, 9.87, 2.77], [6.18, 1.31, 2.45], [4.4, 1.3, 4.99], [0.84, 7.35, 7.07], [0.76, 8.73, 4.45], [6.08, 0.47, 10.78]], "Si": [[2.37, 1.5, 8.71], [5.42, 0.35, 1.38], [6.68, 10.84, 6.33], [10.0, 3.56, 6.91], [9.64, 9.0, 0.01], [10.13, 4.52, 4.12], [6.51, 7.59, 8.38], [6.67, 4.76, 5.92]], "Ti": [[1.23, 8.99, 8.32], [2.66, 4.19, 10.41], [9.02, 9.04, 7.75], [0.98, 5.92, 8.39], [5.65, 2.1, 3.98], [10.57, 7.58, 5.38], [4.02, 4.84, 4.51], [6.93, 5.27, 3.03], [10.51, 0.75, 7.09], [1.39, 10.26, 3.68], [8.58, 3.98, 0.86], [1.49, 2.44, 4.89], [10.39, 1.07, 1.36], [8.3, 4.98, 8.98], [2.35, 10.37, 0.38], [7.5, 7.83, 5.28]]}}, "density": {"method": "The volume that VASP's r²SCAN+rVV10 gave after the learned potential's quench.", "known_error": "It was 4% from the measured density (root mean square) in 45 oxide glasses and dense films.", "g_per_cm3": 4.19}, "thermal_conductivity": {"method": "Calculated by the harmonic theory of Allen and Feldman, in r²SCAN+rVV10 without spin, by our plane-wave PAW DFT code. That relaxed the cell's atoms again at its volume, to 0.003 eV/Å, and found its force constants by perturbation theory, at 500 eV and Γ. They were interpolated to 4×4×4 wavevectors, with the long-ranged forces of the Born charges. A mode's diffusivity sums its couplings to the others by the heat flux, and we gave that sum's delta function a Gaussian's standard deviation of 1.2 meV, which is four spacings of the lower half of the modes. The modes have Bose–Einstein statistics, and the structure is frozen at every temperature. Anharmonicity, the long free paths of sound waves, any electrons' heat and a film's interfaces are left out.", "known_error": "It usually reads low, and it failed its check on films. For about 55 bulk oxide glasses at room temperature, it gave a median 0.8 of the measured value, and 0.65 to 1.1 for eight in ten. About a quarter of those were measured as diffusivities, which we multiplied by our own heat capacities. For 19 oxide and nitride films the median was 0.8 too, but that range was 0.5 to 1.6, and it predicted the changes between one laboratory's films no better than assuming none. In–Zn and In–Ga–Zn oxides read 0.45 to 0.75, and no oxide of Hf or Zr could be checked. Other temperatures are nearly unchecked, and the cold values can be much lower still, as Si₃N₄'s was at 100 K.", "at_300_k_w_per_m_k": 0.851, "along_x_y_and_z_at_300_k_w_per_m_k": [0.764, 0.905, 0.884], "by_temperature_w_per_m_k": {"100 K": 0.406, "150 K": 0.574, "200 K": 0.696, "250 K": 0.785, "300 K": 0.851, "400 K": 0.938, "500 K": 0.99, "600 K": 1.02}}, "dielectric_response": {"method": "Perturbation theory in r²SCAN+rVV10 by our DFT code, on a shifted 2×2×2 mesh, with the ions' part from the harmonic modes at Γ. One soft mode can dominate that part in a cell.", "known_error": "These weren't themselves checked against measurements. In 356 oxide cells both constants were a median 2% above those of a method in VASP, whose static constant erred by about 25% against measured oxides. That one was 1.6 to 1.8 times too high for five of nine films with much La or Zr, and only 0.4 to 0.6 of the four highest measured constants, those of Nb₂O₅, SrTa₂O₆, LaLuO₃ and a bismuth borate.", "electronic_dielectric_constant": 4.37, "static_dielectric_constant": 21.2, "mean_born_charges_e": {"La": 4.3, "Nb": 6.29, "O": -2.39, "Si": 3.88, "Ti": 4.91}}, "run_times": ["r²SCAN+rVV10 relaxation, perturbation theory with a field and Allen–Feldman sums in our DFT code (102 atoms): 943 s on 16 vCPUs (Intel Xeon)."]}